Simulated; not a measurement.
{"formula": "Yb2Cu3(TeO3)4Cl4", "space_group": "P-1", "property": "altermagnetism and spin splitting", "method": {"name": "r²SCAN+U+rVV10 (U = 3 eV on Cu)", "program": "dft", "known_error": "Its classing of a given order agreed with a second analysis for all 137 antiferromagnets in our tests, so it is as sure as the calculated order and structure."}, "notes": ["The values leave out spin–orbit coupling.", "The remaining notes are on the crystal's structure and ground state.", "r²SCAN binds trivalent Yb too weakly, by about 0.6 eV for each Yb atom beyond its usual error, and divalent YbCl₂ by 0.4, in our tests against measurement. It also puts Yb's filled 4f levels too high, which narrows the gap of a compound of divalent Yb or closes it.", "Beside the open 4f shell of trivalent Ce, Eu or Yb, the gap in r²SCAN+U+rVV10 usually opens at the 4f levels, and was 4 to 8 times too narrow in our tests on five oxides.", "r²SCAN+U+rVV10 can choose the wrong magnetic order, or give one to a crystal that really has none."], "values": {"is_altermagnet": false, "largest_spin_moment_within_a_sphere_μB": 0.93}, "structure": {"cell": {"a": 5.433, "b": 8.098, "c": 9.118, "alpha": 82.61, "beta": 91.68, "gamma": 77.81}, "sites": [["Yb", "2i", 0.3066, 0.3297, 0.0082], ["Cu", "1a", 0, 0, 0], ["Cu", "2i", 0.3983, 0.0929, 0.7031], ["Te", "2i", 0.1774, 0.6776, 0.2482], ["Te", "2i", 0.1923, 0.7354, 0.7441], ["Cl", "2i", 0.2405, 0.9599, 0.4175], ["Cl", "2i", 0.2699, 0.3537, 0.5616], ["O", "2i", 0.0311, 0.1824, 0.1133], ["O", "2i", 0.0678, 0.5221, 0.1354], ["O", "2i", 0.1227, 0.1551, 0.835], ["O", "2i", 0.3677, 0.7923, 0.1163], ["O", "2i", 0.4068, 0.551, 0.8642], ["O", "2i", 0.4392, 0.8575, 0.7898]], "relaxed_in": "r²SCAN+U+rVV10 (U = 3 eV on Cu)", "starting_structure": "a calculated one from the Materials Project"}, "ground_state": {"method": "r²SCAN+U+rVV10", "program": "dft", "energy_above_hull_meV_per_atom": 0, "magnetic_order": "antiferromagnetic"}, "notes_on_the_results": {"notes": ["In the calculated order, Cu spins are opposed in all of the Cu1–Cu2 pairs at 3.62 Å and in all at 4.06 Å. In the calculated order, Yb spins are parallel out to 8.75 Å, and opposed in all of the Yb–Yb pairs at 9.12 Å and in all at 9.61 Å. An element's sites are numbered as they come in the structure. The real crystal's pattern can be another.", "It isn't an altermagnet, since a translation takes one spin's atoms to the other's, which makes the two spins' bands the same at every k-point. None of the orders that were searched is one.", "The remaining notes are on the crystal's structure and ground state.", "One compound that might be among its lowest competing phases, Yb₃Cu₃(TeO₃)₄Cl₆ (from the Materials Project, space group P2/c, with 56 atoms in its primitive cell), went uncalculated, so the energy above the hull may be too low."]}}